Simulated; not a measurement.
{"formula": "MnNi9Ge2", "space_group": "P4/mmm", "property": "relaxed structure and formation energy", "method": {"name": "r²SCAN", "program": "dft", "known_error": "On magnetic metals in our tests, it missed measured formation enthalpies by 0.08 eV per atom and volumes by 2% on average. Its competing phases and elements may have used any of our builds. Put on one zero, their energies agreed within 0.13 meV per atom in nine of ten, but about one magnetic run in fifty ended in another state."}, "notes": ["A learned potential took the relaxation's first steps, and DFT finished it. No distortion of lower symmetry was looked for, except any that an order of spins or orbitals brings, so the crystal may be unstable against one.", "The hull is built from a list of measured and predicted phases of these elements, in the same method. Most of those were relaxed by a learned potential and then loosely by DFT, which in a few left the potential's cell as it was.", "In our tests the cohesive energies of 22 transition metals missed by 0.4 eV per atom on average, and a compound carries its elements' errors in proportion.", "The states at the Fermi level are averaged over about 0.1 eV.", "A label such as Ni1 counts that element's sites, in the structure's order.", "The formation energy is relative to antiferromagnetic δ-Mn (lower in r²SCAN than its usual form), ferromagnetic fcc Ni and diamond Ge.", "Our list of phases has no other structure of this formula, so none was compared.", "r²SCAN can give a metal moments that are too large, or that the real one lacks, and can choose the wrong order."], "caution": "Some of these results are doubtful; see the notes after them.", "values": {"formation_energy_eV_per_atom": -0.216, "energy_above_hull_meV_per_atom": 14, "cohesive_energy_eV_per_atom": 4.62, "band_gap_eV": 0.0, "states_at_fermi_level_per_eV_per_atom": 0.63, "unenhanced_sommerfeld_coefficient_mJ_per_K2_per_mol_of_atoms": 1.49, "density_g_per_cm3": 9.08, "volume_Å3_per_atom": 11.1, "magnetic_order": "ferromagnetic", "kind_of_order_is_decided_in_this_method": false, "net_moment_μB_per_formula_unit": 6.94, "dimensions_of_bonding": 3, "is_polar": false, "nearest_neighbours_Å": {"Ni–Ge": 2.48, "Ni–Ni": 2.49, "Mn–Ni": 2.51}, "neighbours": {"Mn": "12 Ni at 2.51 Å [cuboctahedron]", "Ni1": "4 Mn at 2.51 Å and 8 Ni at 2.51 Å [cuboctahedron]", "Ni2": "8 Ni (4 at 2.49 and 4 at 2.51 Å) and 4 Ge at 2.52 Å [cuboctahedron]", "Ni3": "8 Ni (4 at 2.49 and 4 at 2.51 Å) and 4 Ge at 2.51 Å [cuboctahedron]", "Ni4": "2 Ge at 2.48 Å, 8 Ni at 2.51 Å and 2 Mn at 2.51 Å [cuboctahedron]", "Ge": "12 Ni (4 at 2.48, 4 at 2.51 and 4 at 2.52 Å) [cuboctahedron]"}, "shortest_distances_of_other_pairs_Å": {"Mn–Ge": 3.52, "Mn–Mn": 3.54, "Ge–Ge": 3.54}, "lowest_mixture_of_other_formulas": [{"formula": "Ni3Ge", "space_group": "Pm-3m", "share_of_atoms": 0.667, "formation_energy_eV_per_atom": -0.244, "structure_is_from": "the Materials Project"}, {"formula": "MnNi3", "space_group": "Pm-3m", "share_of_atoms": 0.333, "formation_energy_eV_per_atom": -0.203, "structure_is_from": "the Materials Project"}], "energy_above_that_mixture_meV_per_atom": 14}, "structure": {"cell": {"a": 3.543, "c": 10.612}, "sites": [["Mn", "1a", 0, 0, 0], ["Ni", "1c", 0.5, 0.5, 0], ["Ni", "2e", 0, 0.5, 0.5], ["Ni", "2h", 0.5, 0.5, 0.3353], ["Ni", "4i", 0, 0.5, 0.1676], ["Ge", "2g", 0, 0, 0.3317]], "relaxed_in": "r²SCAN", "before_relaxation": {"source": "a calculated one from the Alexandria database", "space_group": "P4/mmm", "cell": {"a": 3.581, "c": 10.668}, "sites": [["Mn", "1a", 0, 0, 0], ["Ni", "1c", 0.5, 0.5, 0], ["Ni", "2e", 0, 0.5, 0.5], ["Ni", "2h", 0.5, 0.5, 0.3339], ["Ni", "4i", 0, 0.5, 0.1662], ["Ge", "2g", 0, 0, 0.3317]]}}, "notes_on_the_results": {"notes": ["The relaxed crystal is itself among the listed phases, one from Alexandria.", "The magnetic order is undecided, since the lowest states are too close to rank with confidence."]}, "run_times": {"relaxation_and_ground_state": ["The learned potential PET-OMat, first guess at the structure, which DFT may not use (12 atoms): 10 s on 4 vCPUs (AMD EPYC).", "r²SCAN single point, 7 runs (12 atoms, spin-polarised): from 14 s (100 k-points) to 26 s (384 k-points, light settings) on 4 vCPUs (AMD EPYC), summing to 2.5 min.", "r²SCAN single point, 11 runs (spin-polarised): from 15 s (12 atoms, 784 k-points) to 1.7 min (48 atoms, 196 k-points) on 16 vCPUs (AMD EPYC), summing to 7.9 min.", "r²SCAN relaxation, 2 runs (spin-polarised): 17 s (12 atoms, 288 k-points, 5 steps) and 31 s (24 atoms, 144 k-points, 4 steps) on 16 vCPUs (AMD EPYC).", "r²SCAN single point with band energies (12 atoms, 784 k-points, bands at 164 k-points, spin-polarised): 27 s on 16 vCPUs (AMD EPYC).", "Together these used 2.6 vCPU-hours."]}}